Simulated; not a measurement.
{"formula": "SrZnF5", "space_group": "C2/c", "property": "Bader charges", "method": {"name": "r²SCAN, with Bader's analysis of the density", "program": "our DFT code", "known_error": "In our tests on over 100 crystals, our DFT code's and VASP's mean charges of an element differed by 0.01 e in the median, and by about 0.3 e at most, in perchlorates, where our DFT code's match a calculation with all the electrons."}, "notes": ["Sites are numbered by element in the order of the structure's list, and are given only where an element's atoms differ by 0.05 e or more.", "A Bader charge is not an oxidation state: in a salt it's usually smaller, and in an alloy it also counts how the atoms share the space.", "Our own script averages the atoms' charges, and gives any maximum of the density on a bond between two like atoms of a non-metal or metalloid to those atoms.", "The remaining notes are on the crystal's structure and ground state.", "r²SCAN can choose the wrong magnetic order, or give one to a crystal that really has none."], "caution": "The crystal's structure or ground state is in some doubt; see the notes after the results.", "values": {"mean_charges_e": {"Sr": 1.75, "Zn": 1.76, "F": -0.7}, "charges_of_unlike_sites_e": {"F1": -0.75, "F2": -0.73, "F3": -0.65}, "mean_basin_volumes_Å3": {"Sr": 17.0, "Zn": 7.4, "F": 16.6}}, "structure": {"cell": {"a": 9.33, "b": 6.565, "c": 8.013, "beta": 115.43}, "sites": [["Sr", "4e", 0, 0.4487, 0.25], ["Zn", "4a", 0, 0, 0], ["F", "4e", 0, 0.069, 0.25], ["F", "8f", 0.008, 0.291, 0.9721], ["F", "8f", 0.2166, 0.013, 0.6098]], "relaxed_in": "r²SCAN", "starting_structure": "a calculated one from the Alexandria database"}, "ground_state": {"method": "r²SCAN", "program": "our DFT code", "energy_above_hull_meV_per_atom": 59, "magnetic_order": "antiferromagnetic"}, "notes_on_the_results": {"notes": ["The basins leave out 3% of the cell, where the density is under 0.001 electrons per bohr³.", "The remaining notes are on the crystal's structure and ground state.", "In r²SCAN, a gap as narrow as this crystal's is often half the real one, or less."]}, "run_times": {"this_property": ["Our DFT code, r²SCAN single point with Bader charges (28 atoms, 192 k-points, spin-polarised): 2.6 min on 16 vCPUs (AMD EPYC)."]}}